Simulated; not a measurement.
{"formula": "GeSe", "space_group": "Pnma", "property": "an insulator's gap by GW with its levels iterated, and r²SCAN's screening held", "method": {"name": "evGW₀, starting from the crystal as relaxed in r²SCAN+rVV10", "program": "VASP 6.6.1; our DFT code", "as_run": ["evGW₀, by VASP on top of our DFT code's G₀W₀, on the structure that r²SCAN+rVV10 relaxed in our DFT code, without spin–orbit coupling or phonons. The levels in G are iterated, while the orbitals and the screening stay r²SCAN's."], "by_quantity": ["band gap, least direct gap: evGW₀"], "in_general": "The quasiparticle levels are put back into the Green's function until they reproduce themselves, while the orbitals and the screening stay r²SCAN's. That suits s and p semiconductors, and fails where r²SCAN's bands are poor. Spin–orbit coupling and phonons are left out. On nine simple solids it missed measured gaps, with phonons' effect removed, by 0.1 eV on average and 0.4 at worst. Our DFT code calculates the first step and VASP the further cycles. Our own scripts extrapolate the first step in plane waves and k-points, add the cycles' change, and interpolate onto denser bands."}, "notes": ["evGW₀, by VASP on top of our DFT code's G₀W₀, on the structure that r²SCAN+rVV10 relaxed in our DFT code, without spin–orbit coupling or phonons. The levels in G are iterated, while the orbitals and the screening stay r²SCAN's."], "caution": "Some of these results are doubtful; see the notes after them.", "structure": {"cell": {"a": 10.957, "b": 3.798, "c": 4.547}, "sites": [["Ge", "4c", 0.1242, 0.25, 0.1164], ["Se", "4c", 0.3518, 0.25, 0.9896]], "relaxed_in": "r²SCAN+rVV10", "starting_structure": "a measured one from the Crystallography Open Database"}, "values": {"band_gap_by_evGW₀_in_eV": 1.57, "least_direct_gap_by_evGW₀_in_eV": 1.57}, "notes_on_the_results": {"notes": ["Band gap by evGW₀: 1.57 eV, direct, at Γ. Other k-points, in another valley or along a flat band, lie so near an edge in energy that whether the gap is direct is too close to tell.", "Between the two edge states r²SCAN gives a gap of 1.05 eV, one step of GW from it gives 1.53 and evGW₀ gives 1.57.", "One step keeps only the share Z of the correction, 0.77 at the top and 0.78 at the bottom, and iterating the levels restores part of the rest.", "Convergence: the first step is our DFT code's, extrapolated in its k-mesh and basis, with a remainder that is fitted to higher cutoffs in small cells. What the cycles add to it is VASP's, on 16 k-points with the screening cut off at 100 eV. The numerical error is about ±0.08 eV, its largest part from the first step's extrapolations."], "on_the_method": {"caveats": ["The numerical error is about ±0.08 eV, its largest part from the first step's extrapolations."], "uncertainty_of_the_calculation": {"band gap": "0.08 eV"}}}, "run_times": {"this_calculation": ["Our DFT code, G₀W₀@r²SCAN quasiparticle energies with their ground state, 4 runs (8 atoms): from 55 s (4 k-points, 490 bands, 100 eV screening cutoff) to 25 min (36 k-points, 490 bands, 100 eV screening cutoff) on 4 vCPUs (Intel Xeon), summing to 33 min.", "Our DFT code, G₀W₀@r²SCAN quasiparticle energies with their ground state, 2 runs (8 atoms): 12 min (4 k-points, 1,861 bands, 260 eV screening cutoff) and 28 min (96 k-points, 490 bands, 100 eV screening cutoff) on 16 vCPUs (AMD EPYC).", "Our DFT code, r²SCAN+rVV10 single point with band energies, 2 runs (8 atoms, 60 k-points): 6 s (bands at 3 k-points) and 22 s (bands at 28 k-points) on 4 vCPUs."]}}